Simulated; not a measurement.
{"series": "Loss of F from TaF4Z as a radical, in the gas", "what_changes": "the ligand Z, which stays", "about": "These values are gathered from the members' own records, and the series may have further members that aren't given here. A pair of members is compared in the methods that have both. The methods disagree on it if two put it in opposite orders, each by more than any stated margin, and it's otherwise too close to tell if one is within that margin. Signs are counted likewise. A percentage is null where the mean size is within the margin. Agreement between methods doesn't show that they're right.", "quantities": [{"quantity": "the reaction's enthalpy at 298 K, in kJ/mol", "methods_and_checks": ["Single points, in Gaussian bases, on PBE0-D3(BJ) structures, with shared vibrational and spin–orbit terms. CCSD(T) is in a triple-zeta basis, with MP2's correction to quadruple zeta. A member may never have been made. The check that follows covers only the members that are marked as within it. On 30 measured transition metals' bond enthalpies (nearly all to F, Cl or methyl, and none of them to Zr or Hf), ωB97M-V is off by a mean of 18 kJ/mol (4.8%), and passes the marks that were set beforehand."], "members": [{"member": "TaHF4 (Z = H)", "note": "It's within the check.", "ωB97M-V": 578.8, "PBE0-D3(BJ)": 572.3, "r²SCAN-D4": 593.1, "ωB97M(2)": 584.2, "CCSD(T)": 590.9}, {"member": "TaMeF4 (Z = Me)", "note": "It's within the check.", "ωB97M-V": 586.0, "PBE0-D3(BJ)": 576.8, "r²SCAN-D4": 597.4, "ωB97M(2)": 590.5, "CCSD(T)": 597.3}, {"member": "TaEtF4 (Z = Et)", "note": "It's within the check.", "ωB97M-V": 587.7, "PBE0-D3(BJ)": 578.0, "r²SCAN-D4": 597.9, "ωB97M(2)": 591.9, "CCSD(T)": 598.6}, {"member": "Ta(CF3)F4 (Z = CF3, trifluoromethyl)", "note": "It's within the check.", "ωB97M-V": 569.7, "PBE0-D3(BJ)": 557.9, "r²SCAN-D4": 585.0, "ωB97M(2)": 574.8, "CCSD(T)": 581.1}, {"member": "Ta(SiH3)F4 (Z = SiH3, silyl)", "note": "It's within the check.", "ωB97M-V": 572.5, "PBE0-D3(BJ)": 564.1, "r²SCAN-D4": 585.3, "ωB97M(2)": 578.9, "CCSD(T)": 585.0}, {"member": "TaF5 (Z = F)", "note": "It's within the check.", "ωB97M-V": 573.6, "PBE0-D3(BJ)": 565.1, "r²SCAN-D4": 585.2, "ωB97M(2)": 576.5, "CCSD(T)": 584.2}, {"member": "TaF4Cl (Z = Cl)", "note": "It's within the check.", "ωB97M-V": 562.1, "PBE0-D3(BJ)": 554.8, "r²SCAN-D4": 576.4, "ωB97M(2)": 567.0, "CCSD(T)": 573.5}, {"member": "TaF4Br (Z = Br)", "note": "It's within the check.", "ωB97M-V": 560.3, "PBE0-D3(BJ)": 553.5, "r²SCAN-D4": 575.4, "ωB97M(2)": 565.8, "CCSD(T)": 572.2}, {"member": "TaF4I (Z = I)", "note": "It's within the check.", "ωB97M-V": 558.2, "PBE0-D3(BJ)": 551.9, "r²SCAN-D4": 574.2, "ωB97M(2)": 564.6, "CCSD(T)": 571.1}, {"member": "TaF4(NH2) (Z = NH2, amido)", "note": "It's within the check.", "ωB97M-V": 599.9, "PBE0-D3(BJ)": 587.6, "r²SCAN-D4": 609.3, "ωB97M(2)": 605.2, "CCSD(T)": 612.2}, {"member": "TaF4(NMe2) (Z = NMe2, dimethylamido)", "note": "It's within the check.", "ωB97M-V": 585.5, "PBE0-D3(BJ)": 570.2, "r²SCAN-D4": 590.1, "ωB97M(2)": 589.0, "CCSD(T)": 596.2}, {"member": "TaF4(NEtMe) (Z = NEtMe, ethylmethylamido)", "note": "It's within the check.", "ωB97M-V": 582.1, "PBE0-D3(BJ)": 569.3, "r²SCAN-D4": 589.8, "ωB97M(2)": 585.2, "CCSD(T)": 592.6}, {"member": "TaF4(NEt2) (Z = NEt2, diethylamido)", "note": "It's within the check.", "ωB97M-V": 581.4, "PBE0-D3(BJ)": 568.4, "r²SCAN-D4": 589.1, "ωB97M(2)": 584.2, "CCSD(T)": 591.4}, {"member": "TaF4(OH) (Z = OH, hydroxo)", "note": "It's within the check.", "ωB97M-V": 577.2, "PBE0-D3(BJ)": 567.6, "r²SCAN-D4": 587.3, "ωB97M(2)": 580.1, "CCSD(T)": 587.0}, {"member": "TaF4(OEt) (Z = OEt, ethoxo)", "note": "It's within the check.", "ωB97M-V": 580.7, "PBE0-D3(BJ)": 569.7, "r²SCAN-D4": 589.0, "ωB97M(2)": 583.0, "CCSD(T)": 589.7}, {"member": "TaF4(OiPr) (Z = OiPr, isopropoxo)", "note": "It's within the check.", "ωB97M-V": 581.2, "PBE0-D3(BJ)": 570.9, "r²SCAN-D4": 588.7, "ωB97M(2)": 583.3, "CCSD(T)": 590.4}, {"member": "TaF4(OtBu) (Z = OtBu, tert-butoxo)", "note": "It's within the check.", "ωB97M-V": 583.6, "PBE0-D3(BJ)": 572.5, "r²SCAN-D4": 591.2, "ωB97M(2)": 585.5, "CCSD(T)": 592.2}], "agreement": {"margin": 4.0, "all methods": {"on_each_member's_sign": {"agree": 17, "disagree": 0}, "on_each_pair's_order": {"agree": 85, "disagree": 0, "too_close_to_tell": 51}}, "PBE0-D3(BJ) against ωB97M-V": {"on_each_member's_sign": {"agree": 17, "disagree": 0}, "on_each_pair's_order": {"agree": 94, "disagree": 0, "too_close_to_tell": 42}, "mean_difference": -9.99, "mean_absolute_difference_as_percent_of_the_mean_size": 1.7, "mean_absolute_difference_in_changes_between_members_as_percent_of_their_mean_size": 24.6}, "r²SCAN-D4 against ωB97M-V": {"on_each_member's_sign": {"agree": 17, "disagree": 0}, "on_each_pair's_order": {"agree": 86, "disagree": 0, "too_close_to_tell": 50}, "mean_difference": 10.8, "mean_absolute_difference_as_percent_of_the_mean_size": 1.9, "mean_absolute_difference_in_changes_between_members_as_percent_of_their_mean_size": 32.5}, "ωB97M(2) against ωB97M-V": {"on_each_member's_sign": {"agree": 17, "disagree": 0}, "on_each_pair's_order": {"agree": 103, "disagree": 0, "too_close_to_tell": 33}, "mean_difference": 4.07, "mean_absolute_difference_as_percent_of_the_mean_size": 0.7, "mean_absolute_difference_in_changes_between_members_as_percent_of_their_mean_size": 14.4}, "CCSD(T) against ωB97M-V": {"on_each_member's_sign": {"agree": 17, "disagree": 0}, "on_each_pair's_order": {"agree": 103, "disagree": 0, "too_close_to_tell": 33}, "mean_difference": 10.9, "mean_absolute_difference_as_percent_of_the_mean_size": 1.9, "mean_absolute_difference_in_changes_between_members_as_percent_of_their_mean_size": 12.3}}}, {"quantity": "the length of the bond that breaks, in Å", "methods_and_checks": ["Relaxed in PBE0-D3(BJ), in the DFT code. On 33 measured gas-phase bond lengths, PBE0-D3(BJ) is off by a mean of 0.009 Å (0.5%), and passes the marks that were set beforehand."], "members": [{"member": "TaHF4 (Z = H)", "PBE0-D3(BJ)": 1.866}, {"member": "TaMeF4 (Z = Me)", "PBE0-D3(BJ)": 1.876}, {"member": "TaEtF4 (Z = Et)", "PBE0-D3(BJ)": 1.878}, {"member": "Ta(CF3)F4 (Z = CF3, trifluoromethyl)", "PBE0-D3(BJ)": 1.862}, {"member": "Ta(SiH3)F4 (Z = SiH3, silyl)", "PBE0-D3(BJ)": 1.871}, {"member": "TaF5 (Z = F)", "PBE0-D3(BJ)": 1.873}, {"member": "TaF4Cl (Z = Cl)", "PBE0-D3(BJ)": 1.872}, {"member": "TaF4Br (Z = Br)", "PBE0-D3(BJ)": 1.871}, {"member": "TaF4I (Z = I)", "PBE0-D3(BJ)": 1.871}, {"member": "TaF4(NH2) (Z = NH2, amido)", "PBE0-D3(BJ)": 1.877}, {"member": "TaF4(NMe2) (Z = NMe2, dimethylamido)", "PBE0-D3(BJ)": 1.881}, {"member": "TaF4(NEtMe) (Z = NEtMe, ethylmethylamido)", "PBE0-D3(BJ)": 1.888}, {"member": "TaF4(NEt2) (Z = NEt2, diethylamido)", "PBE0-D3(BJ)": 1.889}, {"member": "TaF4(OH) (Z = OH, hydroxo)", "PBE0-D3(BJ)": 1.885}, {"member": "TaF4(OEt) (Z = OEt, ethoxo)", "PBE0-D3(BJ)": 1.89}, {"member": "TaF4(OiPr) (Z = OiPr, isopropoxo)", "PBE0-D3(BJ)": 1.885}, {"member": "TaF4(OtBu) (Z = OtBu, tert-butoxo)", "PBE0-D3(BJ)": 1.89}]}]}